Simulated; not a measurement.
{"material": "amorphous SiO₂/largely crystalline HfO₂ with an oxide layer of 50% Dy and 50% Sr", "family": "dipole layers between amorphous silica and largely crystalline hafnia", "design": {"dopant": "Dy", "codopant": "Sr", "share": 50}, "added_cations_1e14_per_cm2": {"Dy": 3.63, "Sr": 3.63}, "method": "Learned potentials made this structure. NEP89 quenched the two films, and PET-MAD relaxed them, and then, with every mass set to 25 u, melted the middle of the stack at 5000 K, held it at 3200 K for 4.5 ps, cooled it to 1400 K in 9 ps and then to 100 K, and relaxed it. r²SCAN in our DFT code at 500 eV (PAW, Γ point, dipole correction) then relaxed it for up to 12 steps, towards 0.12 eV/Å. Atoms tagged 0 stayed where the potentials put them, and those tagged 2 moved as one body. The undoped stacks' and crystalline oxides' values were calculated beforehand in our DFT code, with the same PAW files. A threshold shift is the vacuum step of a blank, which is the same stack with a layer of HfO₂, less this stack's. The learned potential is poor for open 4f shells, so it melted Y in place of Dy, and only the DFT relaxation tells the two apart. There Dy is trivalent, with its 4f electrons held in the core, so their levels are left out of the gap.", "check_against_measurements": "This method missed its check: for six elements, differences between mean shifts were 0.32 V off, where 0.25 was allowed and predicting no change gives 0.44. That supports a large change's direction, and not its size. The other quantities are unchecked. Measured with Dy alone, in other stacks: about −0.25 V from a 1 nm cap, of which an unknown share reached the interface (Van Elshocht et al., Journal of Vacuum Science and Technology B 27, 209, 2009). Measured with Sr alone, in other stacks: the most negative of five caps of unknown dose (Kirsch et al., Applied Physics Letters, 2008), whose shifts were 0.25 to 0.6 V in size (Sivasubramani et al., VLSI Symposium 2007).", "limits": "There is no silicon channel, gate metal or fixed charge, and the layer was put at the interface by hand. The potentials have no explicit long-range electrostatics. PET-MAD's energies favour large dipoles more than r²SCAN's do, so it probably exaggerates differences between layers. The slab's free faces can set its gap. The melt's height is fixed by an assumed volume for each oxide, which the added thickness mostly repeats.", "note": "This is one small glass. Its step scatters from glass to glass by 0.6 to 1.2 V, depending on the layer, so only the mean of many is a prediction. A state's shares are as our DFT code divides it among the atoms, and another division would give other shares.", "caution": "Some of these results are doubtful; see the notes after them.", "zero_of_the_shifts": "The blank only adds HfO₂ to HfO₂, which should shift nothing, yet its vacuum step lies 0.26 ± 0.05 V from that of the stack with no layer, for an unknown cause. So the zero of these shifts is unsure by about that much, and those from the blank were mostly more negative than the measured ones.", "threshold_shift_of_all_cells_V": {"mean": -0.905, "standard_error": 0.085, "cells": 127, "mean_from_the_stack_with_no_layer": -0.65}, "r2SCAN": {"vacuum_step_hafnia_less_silica_eV": -0.564, "slab_gap_eV": 3.953, "highest_filled_state_shares": {"O": 0.94, "Si": 0.0, "Hf": 0.03, "Dy": 0.01, "Sr": 0.02}, "lowest_empty_state_shares": {"O": 0.63, "Si": 0.07, "Hf": 0.04, "Dy": 0.11, "Sr": 0.15}, "threshold_shift_V": -1.081, "largest_force_left_eV_per_angstrom": 0.048, "dopants": {"Dy": {"effective_coordination_number": 5.65, "oxygen_bond_angstrom": 2.283, "share_of_its_oxygens_on_Si": 0.11, "share_of_its_oxygens_on_Hf": 0.79}, "Sr": {"effective_coordination_number": 3.99, "oxygen_bond_angstrom": 2.453, "share_of_its_oxygens_on_Si": 0.38, "share_of_its_oxygens_on_Hf": 0.5}}, "Si_O_Si_bridges": 46, "oxygens_on_one_Si": 4, "O_O_bonds": 0}, "structure_from_the_learned_potentials": {"cell_angstrom": [10.5, 10.5, 29.0], "elements": "O Si Si O O Si Si O O Si O O Si O O O O O Si O O O O O O O O O Si O O Si O O O Si Si O O O Si O O O Si O O Si O O Si Si Si O Si O O O O Si O O Si Si Si O Si Si O O O O O O Hf O Hf Hf O O O O Hf Hf O Hf O O O O O O Hf Hf O O Hf Hf O O Hf O O Hf Hf O O O O Hf Hf O O Hf O O Hf O O O O O Hf O O Hf O Hf O Hf O O O O Hf O O O Hf O O O O Hf O Dy O O Sr O O O O Dy Dy O O Sr Sr O Sr Dy", "tags": "011101000001011010001111010101010000000011110111101000111001010111011001112211222121221112221211221122122221111211211122121212111222221211221121111111111111111111", "positions_angstrom": [[0.079, 10.281, 7.554], [7.462, 3.104, 11.628], [6.921, 5.776, 10.646], [1.23, 3.574, 9.703], [1.404, 2.57, 7.351], [6.597, 3.36, 8.958], [5.028, 10.358, 6.919], [2.867, 2.865, 5.24], [10.083, 4.404, 7.574], [9.795, 4.608, 5.963], [2.537, 8.238, 8.323], [7.691, 2.774, 10.033], [1.362, 2.436, 5.729], [9.151, 9.095, 11.558], [4.595, 0.488, 10.877], [9.0, 10.304, 5.395], [7.899, 7.071, 10.547], [5.268, 10.115, 8.498], [1.043, 3.939, 8.15], [8.203, 4.44, 5.611], [8.588, 9.12, 8.95], [5.583, 6.292, 11.395], [0.639, 2.827, 12.104], [0.7, 9.019, 9.93], [4.459, 1.349, 6.615], [0.966, 10.436, 12.169], [0.972, 0.906, 5.339], [4.548, 8.308, 10.075], [0.024, 10.211, 5.917], [2.046, 4.903, 11.881], [4.045, 9.175, 6.386], [4.717, 2.113, 10.915], [6.815, 3.069, 7.395], [0.403, 8.743, 5.396], [2.076, 5.134, 7.756], [9.358, 0.05, 8.607], [3.682, 5.298, 7.977], [0.218, 3.483, 5.202], [10.279, 6.094, 5.513], [7.656, 1.917, 5.276], [4.252, 6.841, 10.64], [0.62, 7.091, 12.602], [7.588, 4.763, 11.73], [3.235, 2.66, 11.348], [0.621, 7.326, 6.136], [3.912, 5.661, 9.561], [5.926, 2.58, 11.949], [5.251, 9.748, 10.047], [6.702, 9.497, 10.725], [2.228, 7.192, 5.925], [0.013, 9.979, 11.053], [4.264, 2.882, 6.086], [7.805, 0.562, 6.14], [8.265, 0.832, 7.686], [10.019, 3.159, 13.273], [5.182, 2.71, 9.475], [6.64, 4.991, 9.257], [6.435, 10.212, 6.136], [4.238, 3.925, 7.344], [1.615, 6.475, 11.583], [4.31, 6.599, 7.224], [1.2, 6.541, 10.005], [3.308, 7.849, 6.934], [1.792, 3.457, 11.201], [1.122, 7.813, 8.988], [9.833, 0.638, 10.03], [7.058, 3.302, 5.824], [8.07, 8.703, 10.41], [3.133, 7.083, 11.767], [5.545, 3.432, 5.207], [0.199, 7.421, 7.72], [8.578, 2.595, 12.642], [9.577, 7.194, 20.068], [1.603, 6.983, 15.679], [4.156, 3.7, 22.272], [0.274, 3.703, 23.747], [5.467, 9.121, 19.642], [0.407, 8.452, 16.299], [5.571, 5.455, 21.789], [3.042, 5.45, 21.984], [2.716, 0.199, 23.795], [8.948, 3.648, 16.522], [6.819, 1.949, 23.373], [0.7, 5.428, 19.689], [8.293, 5.45, 21.984], [6.82, 8.948, 23.373], [1.665, 0.16, 19.668], [1.697, 7.194, 19.892], [6.703, 0.422, 19.528], [7.965, 7.198, 23.796], [5.525, 3.703, 23.744], [5.569, 1.953, 21.787], [2.716, 3.589, 17.771], [1.571, 8.948, 23.374], [7.237, 8.538, 18.721], [9.695, 3.704, 20.161], [1.57, 5.449, 23.375], [4.157, 7.2, 22.274], [4.679, 6.484, 15.77], [0.278, 10.121, 15.4], [1.57, 1.949, 23.372], [0.274, 0.203, 23.746], [1.35, 1.786, 17.68], [9.408, 3.7, 22.272], [9.406, 7.202, 22.273], [0.274, 7.204, 23.749], [0.32, 1.954, 21.789], [4.078, 1.978, 18.087], [9.653, 0.04, 20.165], [8.617, 7.11, 18.252], [5.554, 5.262, 19.689], [3.043, 8.949, 21.984], [1.665, 3.558, 19.573], [8.334, 3.714, 18.527], [7.966, 0.199, 23.795], [9.258, 1.824, 18.487], [8.304, 10.386, 18.544], [4.328, 3.712, 20.2], [2.715, 7.197, 23.797], [3.042, 1.952, 21.983], [4.789, 7.17, 20.012], [8.292, 8.95, 21.984], [2.988, 0.184, 17.879], [2.716, 3.699, 23.798], [9.28, 7.099, 16.21], [9.406, 0.201, 22.271], [4.319, 0.256, 20.136], [5.545, 2.131, 19.578], [6.898, 3.721, 20.062], [4.155, 0.201, 22.272], [5.524, 0.204, 23.745], [0.321, 5.454, 21.79], [8.292, 1.951, 21.983], [5.524, 7.203, 23.748], [0.687, 8.885, 19.7], [0.321, 8.953, 21.788], [4.372, 9.114, 18.003], [1.78, 8.885, 17.725], [6.821, 5.449, 23.374], [5.571, 8.953, 21.79], [4.404, 4.982, 17.975], [7.126, 5.684, 18.3], [7.966, 3.699, 23.797], [0.472, 1.86, 19.646], [10.5, 2.194, 14.428], [3.316, 7.084, 17.359], [7.997, 0.352, 16.664], [9.745, 5.371, 18.238], [3.345, 5.189, 14.276], [3.389, 0.345, 15.989], [2.038, 3.874, 15.92], [6.555, 2.846, 17.797], [9.921, 4.674, 13.822], [0.173, 5.081, 16.109], [5.969, 4.876, 16.353], [9.795, 8.897, 18.08], [1.78, 5.462, 17.923], [1.942, 0.757, 14.073], [5.649, 1.42, 15.997], [5.064, 3.565, 15.064], [9.014, 6.79, 13.223], [9.836, 1.527, 16.304]]}, "structure_after_r2SCAN": {"cell_angstrom": [10.5, 10.5, 29.0], "elements": "O Si Si O O Si Si O O Si O O Si O O O O O Si O O O O O O O O O Si O O Si O O O Si Si O O O Si O O O Si O O Si O O Si Si Si O Si O O O O Si O O Si Si Si O Si Si O O O O O O Hf O Hf Hf O O O O Hf Hf O Hf O O O O O O Hf Hf O O Hf Hf O O Hf O O Hf Hf O O O O Hf Hf O O Hf O O Hf O O O O O Hf O O Hf O Hf O Hf O O O O Hf O O O Hf O O O O Hf O Dy O O Sr O O O O Dy Dy O O Sr Sr O Sr Dy", "tags": "011101000001011010001111010101010000000011110111101000111001010111011001112211222121221112221211221122122221111211211122121212111222221211221121111111111111111111", "positions_angstrom": [[0.079, 10.281, 7.554], [7.408, 3.024, 11.555], [6.93, 5.749, 10.641], [1.119, 3.526, 9.702], [1.404, 2.57, 7.351], [6.543, 3.338, 8.943], [5.028, 10.358, 6.919], [2.867, 2.865, 5.24], [10.083, 4.404, 7.574], [9.795, 4.608, 5.963], [2.537, 8.238, 8.323], [7.642, 2.708, 9.972], [1.362, 2.436, 5.729], [9.148, 9.106, 11.536], [4.599, 0.455, 10.867], [9.0, 10.304, 5.395], [7.915, 7.024, 10.506], [5.268, 10.115, 8.498], [1.043, 3.939, 8.15], [8.203, 4.44, 5.611], [8.581, 9.123, 8.944], [5.588, 6.266, 11.374], [0.643, 2.579, 12.139], [0.689, 8.984, 9.914], [4.459, 1.349, 6.615], [1.022, 10.349, 12.144], [0.972, 0.906, 5.339], [4.476, 8.29, 10.121], [0.024, 10.211, 5.917], [1.919, 4.762, 11.883], [4.045, 9.175, 6.386], [4.664, 2.078, 10.869], [6.815, 3.069, 7.395], [0.403, 8.743, 5.396], [2.076, 5.134, 7.756], [9.358, 0.05, 8.607], [3.682, 5.298, 7.977], [0.218, 3.483, 5.202], [10.279, 6.094, 5.513], [7.656, 1.917, 5.276], [4.223, 6.802, 10.671], [0.48, 6.887, 12.586], [7.597, 4.684, 11.708], [3.182, 2.615, 11.268], [0.621, 7.326, 6.136], [3.905, 5.639, 9.558], [5.849, 2.614, 11.89], [5.235, 9.702, 10.045], [6.682, 9.415, 10.707], [2.228, 7.192, 5.925], [0.021, 9.941, 11.047], [4.264, 2.882, 6.086], [7.805, 0.562, 6.14], [8.265, 0.832, 7.686], [9.922, 2.63, 13.245], [5.131, 2.668, 9.424], [6.62, 4.957, 9.258], [6.435, 10.212, 6.136], [4.238, 3.925, 7.344], [1.558, 6.353, 11.598], [4.31, 6.599, 7.224], [1.198, 6.493, 10.0], [3.308, 7.849, 6.934], [1.694, 3.32, 11.19], [1.129, 7.777, 8.999], [9.871, 0.629, 10.021], [7.058, 3.302, 5.824], [8.082, 8.665, 10.408], [3.073, 6.963, 11.778], [5.545, 3.432, 5.207], [0.199, 7.421, 7.72], [8.483, 2.337, 12.488], [9.214, 6.152, 20.021], [1.32, 5.981, 15.713], [3.789, 2.608, 22.233], [-0.093, 2.611, 23.708], [5.172, 8.024, 19.604], [0.169, 7.515, 16.3], [5.204, 4.363, 21.75], [2.674, 4.358, 21.945], [2.349, -0.893, 23.756], [8.566, 2.669, 16.47], [6.452, 0.857, 23.334], [0.36, 4.351, 19.672], [7.926, 4.359, 21.946], [6.453, 7.857, 23.334], [1.305, -0.9, 19.689], [1.336, 6.118, 19.872], [6.358, -0.647, 19.416], [7.598, 6.107, 23.757], [5.158, 2.611, 23.706], [5.202, 0.861, 21.748], [2.374, 2.492, 17.767], [1.204, 7.856, 23.335], [6.922, 7.487, 18.649], [9.335, 2.62, 20.111], [1.203, 4.357, 23.336], [3.79, 6.108, 22.235], [4.35, 5.37, 15.773], [-0.014, 9.178, 15.36], [1.203, 0.857, 23.334], [-0.093, -0.889, 23.707], [1.015, 0.712, 17.655], [9.04, 2.608, 22.234], [9.039, 6.11, 22.234], [-0.093, 6.113, 23.71], [-0.048, 0.862, 21.75], [3.748, 0.918, 18.092], [9.274, -1.012, 20.11], [8.293, 6.067, 18.19], [5.214, 4.183, 19.654], [2.676, 7.857, 21.946], [1.308, 2.477, 19.558], [7.989, 2.676, 18.489], [7.599, -0.893, 23.756], [8.924, 0.776, 18.382], [7.982, 9.348, 18.45], [3.985, 2.636, 20.161], [2.348, 6.105, 23.758], [2.675, 0.86, 21.944], [4.453, 6.082, 19.952], [7.925, 7.859, 21.946], [2.702, -0.904, 17.989], [2.349, 2.607, 23.759], [9.041, 6.143, 16.177], [9.039, -0.891, 22.232], [3.971, -0.849, 20.062], [5.214, 1.061, 19.556], [6.565, 2.642, 20.03], [3.788, -0.891, 22.233], [5.157, -0.888, 23.706], [-0.046, 4.363, 21.751], [7.925, 0.859, 21.944], [5.156, 6.111, 23.709], [0.326, 7.815, 19.692], [-0.046, 7.861, 21.75], [4.07, 8.003, 17.986], [1.478, 7.839, 17.772], [6.454, 4.357, 23.335], [5.204, 7.861, 21.751], [4.065, 3.892, 17.95], [6.796, 4.626, 18.267], [7.599, 2.607, 23.758], [0.106, 0.787, 19.601], [10.146, 1.476, 14.311], [3.015, 6.0, 17.38], [7.692, -0.677, 16.557], [9.414, 4.33, 18.214], [2.968, 4.155, 14.312], [3.094, -0.75, 16.085], [1.694, 2.766, 15.905], [6.202, 1.8, 17.758], [9.886, 4.101, 13.914], [-0.113, 4.11, 16.15], [5.607, 3.72, 16.344], [9.482, 7.87, 18.037], [1.463, 4.378, 17.912], [1.749, 0.148, 14.33], [5.312, 0.283, 16.02], [4.621, 2.412, 15.087], [9.006, 6.264, 13.44], [9.466, 0.587, 16.179]]}, "notes_on_the_results": {"known_limit": "Where our DFT code holds a lanthanide's 4f shell in the core, it uses pslibrary's PAW files with an added f projector. That projector was set by agreement with VASP, so a repeat in VASP isn't wholly independent. "}, "run_times": ["melt and quench of 2 cells with the learned potential PET-MAD, 64 runs (162 atoms): 2,756 to 5,917 s each on 4 vCPUs (AMD EPYC, Intel Xeon).", "r²SCAN relaxation in our DFT code, 128 runs (162 atoms): 117 to 657 s each on 16 vCPUs (AMD EPYC, Intel Xeon).", "HSE06 single point in our DFT code, 3 runs (162 atoms): 577 to 1,061 s each on 16 vCPUs (AMD EPYC, Intel Xeon)."]}